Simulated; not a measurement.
{"formula": "Zn4TeSe3", "space_group": "P-43m", "property": "surface energy and band edges", "of": {"face": "(2 1 1)", "terminations": ["ZnTeSe, with Zn at 0.08 Å beneath it as cut", "Zn2Se2, with Zn at 1.07 Å beneath it as cut"]}, "method": {"name": "r²SCAN+rVV10 on a slab", "program": "dft"}, "notes": ["The cut breaks 6.2 Zn–Se (2.46 Å) and 3.7 Zn–Te (2.58 Å) bonds per nm², for the two new faces together.", "The slab's two sides differ, so its energy and stress are their means, and any pair of numbers is in the order of the terminations.", "The slab is bare and stoichiometric. A learned potential (PET-OMat) chose its cut.", "The values leave out spin–orbit coupling.", "The remaining notes are on the crystal's structure and ground state.", "The gap in r²SCAN+rVV10 is typically 20 to 30% too narrow, by our tests.", "With spin–orbit coupling a gap in r²SCAN+rVV10 is usually too narrow, so it needn't be nearer the real one than the gap without."], "caution": "Some of these results are doubtful; see the notes after them.", "values": {"mean_surface_energy_J_per_m2": null, "ionisation_energy_eV": null, "electron_affinity_eV": null}, "structure": {"cell": {"a": 5.754}, "sites": [["Zn", "4e", 0.2591, 0.2591, 0.2591], ["Te", "1a", 0, 0, 0], ["Se", "3c", 0, 0.5, 0.5]], "relaxed_in": "r²SCAN+rVV10", "starting_structure": "an ordered model of a disordered alloy, made by putting other elements into a structure from the Materials Project or the Crystallography Open Database and relaxing it with the learned potential PET-OMat", "slab": {"atoms": 64, "thickness_A": 18.8, "surface_cell": {"a": 8.14, "b": 9.97, "gamma": 90.0}}}, "ground_state": {"method": "r²SCAN+rVV10", "program": "dft", "energy_above_hull_meV_per_atom": 20, "magnetic_order": "none"}, "notes_on_the_results": {"notes": ["As cut, the slab has an electric field inside, from a polar cut or from charge that passes between its sides, and it wasn't relaxed. Another termination of this face needn't have one. Such a field tilts a slab's levels, and makes its energy depend on its thickness. So its figures are unreliable, and none is given as a value."], "on_the_method": {"known_error": "None applies, since it gives no value."}}, "run_times": {"this_property": ["The learned potential PET-OMat, first guess at the structure, which DFT may not use (8 atoms): 8 s on 4 vCPUs (Intel Xeon).", "The learned potential PET-OMat, screening and relaxations of candidate slabs, 4 runs (at most 128 atoms): from 70 s (1 face) to 2.9 min (9 faces) on 16 vCPUs, summing to 7.7 min.", "r²SCAN+rVV10 single point, 20 runs: from 10 s (8 atoms, 171 k-points) to 8.4 min (128 atoms, 21 k-points, cell with vacuum) on 16 vCPUs (AMD EPYC), summing to 49 min.", "r²SCAN+rVV10 single point, 6 runs: from 9 s (8 atoms, 72 k-points) to 1.7 min (8 atoms, 1,176 k-points) on 4 vCPUs (AMD EPYC), summing to 3.4 min.", "r²SCAN+rVV10 relaxation in a fixed cell, 4 runs (cell with vacuum, 4 steps): from 19 s (24 atoms, 9 k-points) to 29 s (24 atoms, 6 k-points) on 16 vCPUs, summing to 92 s.", "r²SCAN+rVV10 single point with band energies, 2 runs (cell with vacuum): 45 s (32 atoms, 16 k-points, bands at 24 k-points) and 61 s (40 atoms, 12 k-points, bands at 22 k-points) on 16 vCPUs (AMD EPYC).", "r²SCAN+rVV10 single point with band energies (8 atoms, 54 k-points, bands at 1 k-point): 8 s on 4 vCPUs (AMD EPYC).", "HSE06 single point (8 atoms, 54 k-points): 13 s on 16 vCPUs (AMD EPYC).", "HSE06 single point, 2 runs (24 atoms, cell with vacuum): 5.7 min (6 k-points) and 7.1 min (9 k-points) on 16 vCPUs (AMD EPYC).", "Together these used 20 vCPU-hours.", "These runs were for 7 cuts of its faces together."]}}